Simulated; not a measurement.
{"formula": "La3Ni4Cu2", "space_group": "C2/m", "property": "optical response and colour of a metal", "method": {"name": "r²SCAN", "program": "dft", "known_error": "In our tests on 21 metals, its reflectance near 633 nm missed the measured one by 4 percentage points in the median, but by 19 to 28 in copper, TiN and AuAl₂, and in an earlier test by 38 in VN."}, "notes": ["The spectrum is that of independent particles, without local fields or spin–orbit coupling. The free electrons' damping isn't calculated, but taken as 0.1 eV. The transitions between bands are smeared by 0.1 eV, and their lifetimes, which would smooth peaks and dips, are left out.", "A reflectance is a flat surface's at normal incidence, and the colour is that of its mirror reflection in daylight. They and ε are means over polarisations. The film is free-standing and has that mean ε, and the sunlight is AM1.5G. The sphere is far smaller than the wavelength, and a value for a range is a mean over photon energy.", "r²SCAN puts the filled d bands of Cu too high, so any transitions from them begin too low, in a true metal by some tenths of an eV. r²SCAN misplaces the f levels of La, so the transitions from or to them are unreliable.", "The lowest plasmon is taken as the first energy at which ε₁ rises through zero with an ε₂ under 2, or under 5 if that zero is sharp. The strongest peak of energy loss can lie far higher. Over 8 eV ε₁ often grazes zero, so the plasmon can be many eV wide, and another zero could have counted. Its energy hasn't been tested against measurement."], "values": {"unscreened_plasma_energy_of_free_electrons_eV": 3.12, "least_unscreened_plasma_energy_over_polarisations_eV": 2.87, "polarisation_of_plasmon_and_onset": "in the direction in which the crystal conducts best", "lowest_plasmon_eV": 11.61, "interband_onset_eV": null, "reflectance_percent": {"450 nm": 57, "550 nm": 57, "633 nm": 58, "650 nm": 59}, "permittivity_at_633_nm": {"ε1": -2.0, "ε2": 24}, "interband_ε2": {"0.5 eV": 59, "0.75 eV": 31, "1 eV": 26, "1.25 eV": 28, "1.5 eV": 31, "2 eV": 24, "3 eV": 14, "5 eV": 5.0}, "plasmonic_quality_−ε1/ε2_at_633_nm": 0.08, "colour_CIELAB": {"L*": 81, "a*": 0, "b*": 1, "C*": 1}, "sunlight_absorbed_by_an_opaque_piece_percent": 41, "daylight_through_a_10_nm_film_percent": 20, "width_of_hyperbolic_range_eV": 0.0, "absorption_of_a_small_sphere_in_water_um2_per_um3": {"400 to 700 nm": 14, "700 to 1350 nm": 4.5}, "mean_interband_ε2_from_800_to_2500_nm": 32}, "structure": {"cell": {"a": 10.715, "b": 4.133, "c": 8.174, "beta": 103.31}, "sites": [["La", "2a", 0, 0, 0], ["La", "4i", 0.3375, 0, 0.3302], ["Ni", "4i", 0.0582, 0, 0.3943], ["Ni", "4i", 0.277, 0, 0.9506], ["Cu", "4i", 0.384, 0, 0.722]], "relaxed_in": "r²SCAN", "starting_structure": "a calculated one from the Alexandria database"}, "ground_state": {"method": "r²SCAN", "program": "dft", "energy_above_hull_meV_per_atom": 23, "magnetic_order": "none"}, "notes_on_the_results": {"notes": ["The free electrons' plasma energy is 3.12 eV (3.3 at 8° from a, 3.2 along b and 2.9 nearly perpendicular to the ab plane). The plasmon is given for light polarised in the direction in which the crystal conducts best. That polarisation's ε₁ first rises through zero at 0.97 eV, but with an ε₂ of 27 that is too damped to count as a plasmon. The lowest zero that is sharp, or has little loss, is the plasmon at 11.61 eV.", "For light polarised in the direction in which the crystal conducts best, the ε₂ of the transitions between bands is already over 1 at 0.3 eV, the lowest energy that is looked at, so no onset is given. A clear window, in which it stays under 1 just above the plasmon, is looked for only where the plasmon lies under 5 eV.", "At 633 nm, by axis, ε is −4.8 + 25i along b, −3.7 + 25i at 34° from c and 2.4 + 23i at 47° from a. Depending on the polarisation, the reflectance runs from 54 to 61%, a contrast of 7 points.", "The absorption of a small sphere of it in water has no strong, clear peak between 0.5 and 5 eV, but rises to 116 μm² per μm³ by 5 eV. The sphere's plasmon needs ε₁ near −3.5 and a small ε₂.", "From 1.50 eV to 2.22 eV, ε₁ is negative for one polarisation and positive for another, and that is the widest of several such stretches. But to count as hyperbolic it has to be larger in size than ε₂ in both, and no such range is 0.05 eV wide. Within that stretch it comes nearest at 1.79 eV, where ε is −4.0 + 27i at 32° from c and 3.8 + 26i at 46° from a.", "The remaining notes are on the crystal's structure and ground state.", "Another structure of this formula, one built by analogy with a form of La₃Ni₄Zn₂, in space group C2/m too but with its atoms arranged differently, lies 14 meV per atom below the crystal."]}, "run_times": {"this_property": ["r²SCAN single point with independent-particle optics (9 atoms, 384 k-points, 182 bands, k·p interpolation between the k-points): 80 s on 16 vCPUs (AMD EPYC)."]}}